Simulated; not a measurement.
{"formula": "MoTe2", "space_group": "P6_3/mmc", "property": "a dopant's or impurity's charge states, levels and formation energy", "of": {"defect": "interstitial W"}, "series": ["Guests between the atoms in MoTe2 (P6_3/mmc)", "W between the atoms in different crystals"], "results": {"r²SCAN+rVV10": {"method": {"name": "r²SCAN+rVV10 supercell at one k-point, searched from several starting structures in PBEsol, corrected for its size, and set against HSE06's band edges, with the energies of the states that are stable or nearly so from a larger supercell of 114 atoms at four k-points", "program": "VASP 6.6.1 for the supercells and the alignment of the band edges, and our DFT code for the host's permittivities, gap in HSE06 and competing phases, with our own scripts for the search, the relaxations and the size correction", "known_error": "As it's run here, against 10 measured levels of interstitials (all in Si or Ge), this method was 0.08 eV off on average, or 7% of the gap (18% at worst), where guessing mid-gap is 27% off. Any that it didn't find in the gap (2) count as at its edge. That passed our mark. As it's run here, against 33 measured levels of 4d and 5d metals on a site (21 in Si or Ge), this method was 0.18 eV off on average, or 14% of the gap (35% at worst), and mostly too high, where guessing mid-gap is 26% off. Any that it didn't find in the gap (5) count as at its edge. That passed our mark. The tests of the method as it's run here weren't blind: the calculation, and our rules for which values count, were refined after results on those cases had been seen, though nothing was fitted to them. Formation energies were checked only for 8 interstitial 3d metals in Si, and were 0.43 eV (16%) from measured ones on average, and mostly too low.", "formation_energies": "They are VASP's, all lowered by 0.08 eV, which is our DFT code's difference from it on single points at a charge of 0, each with its own elements. That is because VASP's PAW files here are lighter."}, "values": {"host_band_gap_in_HSE06_eV": 1.19, "stable_charges": [2, 1, 0], "further_charges_may_be_stable": true, "transition_levels": [{"charges": "+2/+1", "above_valence_band_eV": 0.3, "below_conduction_band_eV": 0.88}, {"charges": "+1/0", "below_conduction_band_eV": 0.67}], "formation_energy_with_fermi_level_at_valence_band_top_eV": {"+2": 1.9, "+1": 2.2, "0": 2.72}, "formation_energy_with_fermi_level_in_mid_gap_eV": 2.72, "growth_for_these_energies": {"favours_the_defect": "most", "chemical_potentials_from_elements_at_0_K_eV": {"W": 0.0}, "in_equilibrium_with": ["elemental W"]}, "unpaired_electrons": {"+2": 0, "+1": 1, "0": 0}, "capture_of_a_carrier": {"check_of_the_relaxation_energy": {"method": "r²SCAN+rVV10 in VASP, on its own structures, corrected for each cell's size", "in_the_first_supercell_at_one_k_point_eV": 0.04, "in_114_atoms_with_four_k_points_eV": 0.05}, "charge_before": 1, "captures": "electron", "zero_phonon_line_eV": 0.67, "relaxation_energy_eV": 0.04, "mean_phonon_energy_meV": null, "huang_rhys_factor": null, "classical_barrier_to_nonradiative_capture_eV": null, "emission_peak_if_radiative_eV": 0.63, "emission_width_at_300_K_eV": 0.11}}, "bader_charges": {"method": "Bader's partition of r²SCAN+rVV10's density in our DFT code, on VASP's structures and spins, in units of e. They are usually much smaller than formal charges.", "by_the_cell's_charge": {"+2": {"guest": 0.61, "nearest_neighbours": [{"element": "Mo", "count": 3, "mean_charge": 0.62, "in_the_perfect_crystal": 0.68}, {"element": "Te", "count": 6, "mean_charge": -0.28, "in_the_perfect_crystal": -0.34}]}, "+1": {"guest": 0.62, "nearest_neighbours": [{"element": "Mo", "count": 3, "mean_charge": 0.6, "in_the_perfect_crystal": 0.68}, {"element": "Te", "count": 6, "mean_charge": -0.31, "in_the_perfect_crystal": -0.34}]}, "0": {"guest": 0.61, "nearest_neighbours": [{"element": "Mo", "count": 3, "mean_charge": 0.59, "in_the_perfect_crystal": 0.68}, {"element": "Te", "count": 6, "mean_charge": -0.34, "in_the_perfect_crystal": -0.34}]}, "−1": {"nearest_neighbours": [{"element": "Mo", "count": 3, "mean_charge": 0.57, "in_the_perfect_crystal": 0.68}, {"element": "Te", "count": 6, "mean_charge": -0.37, "in_the_perfect_crystal": -0.34}]}}}, "second_code": {"method": "Our DFT code repeated the stable states in r²SCAN+rVV10 as single points on VASP's structures and spins, with its own PAW files and its own energies of the elements. It then searched each for a lower electronic state, with the spin free and the atoms held. The structures, the band edges, any change in a larger supercell and any hydrogen-like estimate are taken from the first calculation, so those aren't checked.", "levels_above_valence_band": {"(+2/+1)": {"VASP_eV": 0.3, "dft_eV": 0.28, "difference_as_percent_of_the_gap": -2.5}, "(+1/0)": {"difference_as_percent_of_the_gap": 0.5}}, "formation_energy_from_the_elements_in_mid_gap": {"VASP_eV": 2.8, "dft_eV": 2.72, "difference_as_percent": -2.8}, "search_by_charge": {"+2": "It found no state more than 0.05 eV lower.", "+1": "It found no state more than 0.05 eV lower.", "0": "It found no state more than 0.05 eV lower.", "−1": "It found no state more than 0.05 eV lower."}}, "g0w0": {"method": "Our DFT code ran G₀W₀ from r²SCAN, without spin–orbit coupling, on the host's own cell, with a k-mesh of 5×5×2, and on the defect's closed shells, with the supercell's 54 sites and one k-point. A closed shell's quasiparticle gives the level with the atoms held, and our own code corrects that for the cell's size, taking its charge as a point. It also adds the change that treating the layers as dielectric slabs makes to r²SCAN+rVV10's level in that cell. VASP's energy of the relaxation that follows is added where an electron leaves, and subtracted where one arrives. A level that takes several electrons at once is the mean of its steps. These levels weren't converged in the cell's size or checked against measurements, and a d or f level can depend strongly on the functional from which G₀W₀ starts.", "host's_gap_eV": 1.09, "levels": {"(+2/+1)": {"r²SCAN+rVV10's_level_as_percent_of_HSE06's_gap": 26, "G₀W₀'s_level_above_its_valence_band_eV": 0.17, "as_percent_of_its_gap": 15, "steps": [{"from_charge": 2, "to_charge": 1, "G₀W₀'s_level_with_the_atoms_held_eV": 0.46, "r²SCAN+rVV10's_relaxation_energy_eV": 0.33, "doubt": "Relaxed from its copy nearest the initial structure, the final state lies 0.08 eV higher in this supercell, so the relaxation energy is unsure by at least that difference.", "change_in_a_larger_supercell_eV": 0.03}]}, "(+1/0)": {"r²SCAN+rVV10's_level_as_percent_of_HSE06's_gap": 44, "G₀W₀'s_level_above_its_valence_band_eV": 0.42, "as_percent_of_its_gap": 39, "steps": [{"from_charge": 0, "to_charge": 1, "r²SCAN+rVV10's_relaxation_energy_eV": 0.05, "change_in_a_larger_supercell_eV": 0.14}]}}}}, "HSE06": {"method": {"name": "HSE06 supercell at one k-point, with the atoms relaxed from where r²SCAN+rVV10 left them after a search in PBEsol, and corrected for its size, with r²SCAN+rVV10's changes of energy in a larger supercell of 114 atoms at four k-points", "program": "Our DFT code, after the semilocal runs in VASP 6.6.1, with our own scripts for the search, the relaxations and the size correction", "known_error": "As it's run here, against 9 measured levels of interstitials (all in Si or Ge), this method was 0.13 eV off on average, or 12% of the gap (28% at worst), where guessing mid-gap is 26% off. Any that it didn't find in the gap (2) count as at its edge. That missed our pass mark, since it lacked over a fifth of the levels. It gave no value for 1 more. As it's run here, against 33 measured levels of 4d and 5d metals on a site (21 in Si or Ge), this method was 0.12 eV off on average, or 10% of the gap (32% at worst), and mostly too high, where guessing mid-gap is 26% off. Any that it didn't find in the gap (6) count as at its edge. That passed our mark. The tests of the method as it's run here weren't blind: the calculation, and our rules for which values count, were refined after results on those cases had been seen, though nothing was fitted to them."}, "values": {"host_band_gap_eV": 1.21, "stable_charges": null, "transition_levels": [{"charges": "+2/+1", "above_valence_band_eV": 0.04, "below_conduction_band_eV": 1.16}, {"charges": "+1/0", "above_valence_band_eV": 0.37, "below_conduction_band_eV": 0.84}, {"charges": "0/-1", "above_valence_band_eV": null, "below_conduction_band_eV": null}]}}, "DD-RSH-CAM": {"method": {"name": "DD-RSH-CAM supercell at one k-point, with the atoms relaxed from where r²SCAN+rVV10 left them after a search in PBEsol, and corrected for its size, with r²SCAN+rVV10's changes of energy in a larger supercell of 114 atoms at four k-points", "program": "Our DFT code, after the semilocal runs in VASP 6.6.1, with our own scripts for the search, the relaxations and the size correction", "known_error": "As it's run here, against 9 measured levels of interstitials (all in Si or Ge), this method was 0.23 eV off on average, or 20% of the gap (54% at worst), and mostly too high, where guessing mid-gap is 26% off. Any that it didn't find in the gap (2) count as at its edge. That missed our pass mark, since it lacked over a fifth of the levels. It gave no value for 1 more. As it's run here, against 31 measured levels of 4d and 5d metals on a site (21 in Si or Ge), this method was 0.17 eV off on average, or 13% of the gap (32% at worst), and mostly too high, where guessing mid-gap is 25% off. Any that it didn't find in the gap (6) count as at its edge. That passed our mark. It gave no value for 2 more. The tests of the method as it's run here weren't blind: the calculation, and our rules for which values count, were refined after results on those cases had been seen, though nothing was fitted to them."}, "values": {"host_band_gap_eV": 1.14, "stable_charges": null, "transition_levels": [{"charges": "+2/+1", "above_valence_band_eV": null, "below_conduction_band_eV": null}, {"charges": "+1/0", "above_valence_band_eV": null, "below_conduction_band_eV": null}, {"charges": "0/-1", "above_valence_band_eV": null, "below_conduction_band_eV": null}]}}}, "formation_energy_from_the_elements_in_mid_gap": {"about": "The guest comes from its element at 0 K, and any atom that it replaces returns to its own, so no compound limits their chemical potentials. The Fermi level is in the middle of HSE06's gap, and each method has its own lowest charge there. The elements have r²SCAN's structures and magnetic orders in each method, but for weak moments and moves worth under 0.05 eV, and any change that r²SCAN found in a larger supercell is added in each, except as the notes on HSE06 say. Unless it's noted otherwise, the r²SCAN and rev-vdW-DF2 values are VASP's, shifted by our DFT code's difference from it on single points in r²SCAN. The HSE06 value comes from the same code and supercells as its levels, with no dispersion forces. The rev-vdW-DF2 value comes from single points in VASP on r²SCAN's structures and spins, at each charge within 0.5 eV of the lowest in r²SCAN. HSE06's and rev-vdW-DF2's formation energies haven't been checked against measurements.", "r²SCAN+rVV10": {"program": "VASP, shifted towards our DFT code", "charge": 0, "energy_eV": 2.72}, "HSE06": {"no_value": "It isn't settled in this method."}, "rev-vdW-DF2": {"program": "VASP, shifted towards our DFT code", "charge": 0, "energy_eV": 2.6}, "agreement": {"on_the_sign": "they agree", "spread_eV": 0.12, "spread_as_percent_of_the_mean_size": 5}}, "explaining_quantities": {"about": "These are for the first supercell, and the charges that came out stable, except those whose energy is only an estimate. Each functional relaxes from the last one's structure, and stops once it's predicted to gain under 8 meV more (16 in r²SCAN, after its first step), so distances may be a few hundredths of an Å off its own minimum, or still the last one's. One k-point can split bonds that should be equal, by as much as 6% for a soft centre in a narrow gap, and so a splitting of that size doesn't show a real distortion. A guest's move off its site may be false too. Orbitals are Kohn–Sham ones at the supercell's one k-point, which misses the band edges, and count from that functional's own valence-band top with no correction for the cell's charge, so they aren't transition levels. The nearest atoms needn't all be bonded.", "host_band_edges_on_r²SCAN+rVV10's_structure_with_the_mean_potentials_aligned": {"r²SCAN+rVV10": {"valence_band_top_eV": 0.0, "conduction_band_bottom_eV": 0.86}, "HSE06": {"valence_band_top_eV": -0.25, "conduction_band_bottom_eV": 0.94}}, "host_static_permittivity_in_r²SCAN_principal_values": [8.9, 20.4, 20.4], "r²SCAN+rVV10": {"moments_and_shares": "within VASP's atomic spheres", "by_charge": {"+2": {"nearest_atoms_Å": {"Mo": [2.47, 2.47, 2.48], "Te": [2.75, 2.75, 2.76, 2.76, 2.77, 2.77]}, "largest_move_of_a_host_atom_Å": 0.43, "the_cell's_moment_μB": 0, "highest_filled_orbital": {"eV": -0.17, "percent_on_the_guest": 0}, "lowest_empty_orbital": {"eV": 0.39, "percent_on_the_guest": 13}}, "+1": {"nearest_atoms_Å": {"Mo": [2.59, 2.6, 2.85], "Te": [2.68, 2.68, 2.75, 2.76, 2.88, 2.89]}, "largest_move_of_a_host_atom_Å": 1.61, "the_cell's_moment_μB": 1, "highest_filled_orbital": {"eV": -0.19, "percent_on_the_guest": 3}, "lowest_empty_orbital": {"eV": 0.13, "percent_on_the_guest": 15}}, "0": {"nearest_atoms_Å": {"Mo": [2.59, 2.61, 2.8], "Te": [2.69, 2.69, 2.75, 2.75, 2.89, 2.89]}, "largest_move_of_a_host_atom_Å": 1.61, "the_cell's_moment_μB": 0, "highest_filled_orbital": {"eV": 0.16, "percent_on_the_guest": 15}, "lowest_empty_orbital": {"eV": 0.92, "percent_on_the_guest": 8}}, "-1": {"is_settled": false, "nearest_atoms_Å": {"Mo": [2.59, 2.62, 2.76], "Te": [2.69, 2.69, 2.74, 2.74, 2.89, 2.9]}, "largest_move_of_a_host_atom_Å": 1.58, "the_cell's_moment_μB": 1, "moment_on_the_guest_μB": 0.08, "highest_filled_orbital": {"eV": 0.96, "percent_on_the_guest": 8}, "lowest_empty_orbital": {"eV": 1.09, "percent_on_the_guest": 6}}}}, "HSE06": {"moments_and_shares": "Hirshfeld's and Voronoi's, in our DFT code", "by_charge": {"+2": {"is_settled": false, "nearest_atoms_Å": {"Mo": [2.47, 2.47, 2.48], "Te": [2.74, 2.74, 2.74, 2.74, 2.75, 2.75]}, "largest_move_of_a_host_atom_Å": 0.43, "the_cell's_moment_μB": 0, "highest_filled_orbital": {"percent_on_the_guest": 0}, "lowest_empty_orbital": {"eV": 0.64, "percent_on_the_guest": 13}}, "+1": {"is_settled": false, "nearest_atoms_Å": {"Mo": [2.59, 2.6, 2.86], "Te": [2.67, 2.68, 2.74, 2.74, 2.86, 2.86]}, "largest_move_of_a_host_atom_Å": 1.62, "the_cell's_moment_μB": 1, "highest_filled_orbital": {"eV": -0.22, "percent_on_the_guest": 1}, "lowest_empty_orbital": {"percent_on_the_guest": 13}}, "0": {"is_settled": false, "nearest_atoms_Å": {"Mo": [2.58, 2.61, 2.82], "Te": [2.69, 2.69, 2.73, 2.73, 2.86, 2.86]}, "largest_move_of_a_host_atom_Å": 1.62, "the_cell's_moment_μB": 0, "highest_filled_orbital": {"eV": 0.07, "percent_on_the_guest": 12}, "lowest_empty_orbital": {"eV": 1.25, "percent_on_the_guest": 7}}, "-1": {"is_settled": false, "nearest_atoms_Å": {"Mo": [2.58, 2.63, 2.85], "Te": [2.68, 2.68, 2.73, 2.73, 2.86, 2.86]}, "largest_move_of_a_host_atom_Å": 1.64, "the_cell's_moment_μB": 1, "moment_on_the_guest_μB": 0.0, "highest_filled_orbital": {"eV": 0.63, "percent_on_the_guest": 3}, "lowest_empty_orbital": {"eV": 1.5, "percent_on_the_guest": 3}}, "-2": {"is_settled": false, "nearest_atoms_Å": {"Mo": [2.58, 2.63, 2.85], "Te": [2.68, 2.68, 2.73, 2.73, 2.86, 2.87]}, "largest_move_of_a_host_atom_Å": 1.65, "the_cell's_moment_μB": 2, "moment_on_the_guest_μB": 0.0, "highest_filled_orbital": {"eV": 0.4, "percent_on_the_guest": 0}, "lowest_empty_orbital": {"eV": 1.28, "percent_on_the_guest": 7}}}}, "DD-RSH-CAM": {"moments_and_shares": "Hirshfeld's and Voronoi's, in our DFT code", "by_charge": {"+2": {"is_settled": false, "nearest_atoms_Å": {"Mo": [2.46, 2.47, 2.48], "Te": [2.75, 2.75, 2.75, 2.75, 2.76, 2.76]}, "largest_move_of_a_host_atom_Å": 0.43, "the_cell's_moment_μB": 0, "highest_filled_orbital": {"eV": -0.16, "percent_on_the_guest": 0}, "lowest_empty_orbital": {"eV": 0.64, "percent_on_the_guest": 12}}, "+1": {"is_settled": false, "nearest_atoms_Å": {"Mo": [2.59, 2.6, 2.86], "Te": [2.68, 2.68, 2.75, 2.75, 2.87, 2.87]}, "largest_move_of_a_host_atom_Å": 1.62, "the_cell's_moment_μB": 1, "moment_on_the_guest_μB": 0.16, "highest_filled_orbital": {"eV": -0.19, "percent_on_the_guest": 1}, "lowest_empty_orbital": {"eV": 0.4, "percent_on_the_guest": 13}}, "0": {"is_settled": false, "nearest_atoms_Å": {"Mo": [2.58, 2.61, 2.82], "Te": [2.69, 2.69, 2.73, 2.73, 2.86, 2.86]}, "largest_move_of_a_host_atom_Å": 1.63, "the_cell's_moment_μB": 0, "highest_filled_orbital": {"eV": 0.11, "percent_on_the_guest": 12}, "lowest_empty_orbital": {"eV": 1.21, "percent_on_the_guest": 7}}, "-1": {"is_settled": false, "nearest_atoms_Å": {"Mo": [2.58, 2.63, 2.85], "Te": [2.68, 2.68, 2.74, 2.74, 2.86, 2.86]}, "largest_move_of_a_host_atom_Å": 1.64, "the_cell's_moment_μB": 1, "moment_on_the_guest_μB": 0.01, "highest_filled_orbital": {"eV": 0.6, "percent_on_the_guest": 4}, "lowest_empty_orbital": {"eV": 1.44, "percent_on_the_guest": 4}}, "-2": {"is_settled": false, "nearest_atoms_Å": {"Mo": [2.58, 2.63, 2.85], "Te": [2.68, 2.68, 2.74, 2.74, 2.87, 2.87]}, "largest_move_of_a_host_atom_Å": 1.64, "the_cell's_moment_μB": 2, "moment_on_the_guest_μB": 0.01, "highest_filled_orbital": {"eV": 0.39, "percent_on_the_guest": 0}, "lowest_empty_orbital": {"eV": 1.22, "percent_on_the_guest": 6}}}}}, "structure": {"host": {"relaxed_in": "r²SCAN+rVV10", "relaxed_by": "our DFT code", "cell": {"a": 3.542, "c": 14.181}, "sites": [["Mo", "2c", "1/3", "2/3", 0.25], ["Te", "4f", "1/3", "2/3", 0.6235]], "starting_structure": "a measured one from the Crystallography Open Database"}, "defect_in_r²SCAN+rVV10": {"supercell_vectors_Å": [[10.627, 0.0, 0.0], [5.313, 9.203, 0.0], [0.0, 0.0, 14.181]], "the_16_nearest_atoms_from_the_guest_by_charge_Å": {"+2": [["Mo", -2.14, -1.23, 0.0], ["Mo", 2.15, -1.22, 0.0], ["Mo", 0.01, 2.48, 0.0], ["Te", 0.02, -2.08, -1.8], ["Te", 0.02, -2.08, 1.81], ["Te", -1.8, 1.07, 1.8], ["Te", -1.79, 1.07, -1.8], ["Te", 1.82, 1.06, -1.79], ["Te", 1.82, 1.06, 1.79], ["Mo", 0.03, -4.12, 0.0], ["Mo", -3.56, 2.1, 0.0], ["Mo", 3.58, 2.08, 0.0], ["Te", -3.61, -2.08, -1.97], ["Te", -3.61, -2.08, 1.97], ["Te", 3.66, -2.09, -1.94], ["Te", 3.66, -2.09, 1.95]], "+1": [["Mo", -2.32, 1.16, 0.0], ["Mo", -0.26, -2.59, 0.0], ["Te", -0.3, 1.96, 1.8], ["Te", -0.31, 1.96, -1.8], ["Te", 1.43, -1.41, -1.88], ["Te", 1.43, -1.41, 1.89], ["Mo", 2.85, 0.01, 0.0], ["Te", -2.04, -1.13, -1.7], ["Te", -2.04, -1.13, 1.7], ["Mo", 3.1, -2.59, 0.0], ["Mo", -0.35, 4.07, 0.0], ["Te", 3.15, 1.96, -1.79], ["Te", 3.15, 1.96, 1.79], ["Mo", -3.89, -2.21, 0.0], ["Te", -3.89, 1.94, -1.99], ["Te", -3.89, 1.94, 1.99]], "0": [["Mo", -0.3, -2.57, 0.0], ["Mo", -2.34, 1.17, 0.0], ["Te", -0.33, 2.0, 1.76], ["Te", -0.34, 2.0, -1.77], ["Te", 1.4, -1.43, -1.89], ["Te", 1.4, -1.43, 1.89], ["Mo", 2.8, -0.01, 0.0], ["Te", -2.05, -1.11, -1.7], ["Te", -2.05, -1.11, 1.7], ["Mo", 3.08, -2.58, 0.0], ["Te", 3.11, 1.98, -1.76], ["Te", 3.11, 1.98, 1.76], ["Mo", -0.35, 4.11, 0.0], ["Mo", -3.9, -2.16, 0.0], ["Te", -3.91, 1.95, -1.98], ["Te", -3.91, 1.95, 1.98]], "-1, not settled": [["Mo", -0.31, -2.57, -0.01], ["Mo", -2.34, 1.16, 0.0], ["Te", -0.34, 1.99, -1.78], ["Te", -0.33, 1.99, 1.78], ["Te", 1.38, -1.41, -1.91], ["Te", 1.38, -1.41, 1.9], ["Mo", 2.76, 0.01, 0.0], ["Te", -2.07, -1.11, 1.69], ["Te", -2.07, -1.11, -1.7], ["Mo", 3.06, -2.58, 0.0], ["Te", 3.09, 1.98, -1.79], ["Te", 3.09, 1.98, 1.79], ["Mo", -0.35, 4.1, 0.0], ["Mo", -3.93, -2.18, -0.01], ["Te", -0.4, -4.4, 1.88], ["Te", -0.41, -4.4, -1.89]]}}}, "notes": {"on all the methods": ["Charges from +4 to −2 were calculated, in a supercell of 54 atoms whose images lie 10.6 Å apart. There, at one mean-value k-point, away from Γ, VASP relaxed 107 defect structures with PBEsol, and then, with r²SCAN+rVV10, the best at each charge that the defect held. A relaxation stops, often at its first step in the second functional, once it is predicted to gain under 4 meV more in the first or 8 meV in the second (16 after its first step), and that gain is counted. One that runs out of steps may have up to 50 meV left. The size correction (after Kumagai and Oba) uses a static permittivity of 9 to 20 by axis. That correction takes the crystal as uniform, and served for the search's comparisons of sites, structures and spins in PBEsol and r²SCAN+rVV10, and for relaxation energies. For the formation energies and levels it was then replaced, in each functional and supercell, by a like correction for a Gaussian charge in a stack of dielectric slabs, one for each layer, with 0.5 Å of vacuum between them and the same overall permittivities. That includes a dipole across the nearest gap between layers, whose size was matched to the far atoms' potentials. None of the tests against measurements used the slabs. Of the structures in PBEsol, 60 began from random places, at charges of +2, +1, 0, −1 and −2, and one of these came to no usable end. Where PBEsol left other forms near the best there, the lowest few were relaxed in r²SCAN+rVV10 too. Last, five in PBEsol began from the best structure of a nearby charge. That stage, with its finds carried to nearby charges, lowered the first supercell's own state by 0.29 eV at +1, 0.21 eV at 0, 0.66 eV at −1 and 0.82 eV at −2. Afterwards the best structure was relaxed again in r²SCAN+rVV10 with another net moment: 0 μB at 0. Such starting structures were picked by the spins that a hybrid or a second code had found in a first pass, by close d orbitals, or by the next charge's new spin. That gave a lower state, in the first supercell by 0.51 eV at 0 (from 2 to 0 μB).", "Only its likeliest places and some random ones were calculated, so a lower one may have been missed.", "A guest that takes a host atom's site, and leaves that atom between the others, can count as this defect too, but the search often misses such forms. The values aren't compared with those of the two as separate defects, which may cost less.", "Only the nearest neighbours are listed, so longer bonds may be left out.", "Every value leaves out spin–orbit coupling, which in r²SCAN+rVV10 hardly changes the host's gap. It is strong in the 5d shell of W, so any level or spin that involves that shell is less sure.", "The host was relaxed with its symmetry kept. On a coarser k-mesh that both codes took, VASP's gap with the supercell's PAW files differs from our DFT code's in HSE06 by −0.004 eV (−0.3%), and in DD-RSH-CAM by +0.008 eV (+0.7%).", "DD-RSH-CAM's share of exact exchange comes from the electronic permittivity in r²SCAN, and wasn't made self-consistent. Fitted to the screening in the random-phase approximation on r²SCAN's bands, its inverse range is 1.32 Å⁻¹.", "The search can still miss a lower structure. In 91 settled defects of a random sample, twelve further random starting structures at each charge that they held lowered the least energy at some Fermi level by over 0.1 eV in 11, in r²SCAN's first supercell. The median of those falls was 0.4 eV (17% of the gap), and the largest 1.9 eV. Counting unstable charges too, 27 of 424 states fell by over 0.1 eV. This record's values include no such further random structures.", "At a charge of +1 and 0, the stage with random starts replaced the search's earlier state, for a gain of under 0.5 eV. That earlier state didn't go on to any larger supercell or hybrid, where it could be the lower. ", "To scale any error here, 0.1 eV is 8.4% of this crystal's gap in HSE06. The tests and other runs of ours that the methods' notes cite mostly used earlier builds of the programs."], "on r²SCAN+rVV10": ["Aligned by the mean electrostatic potential, HSE06's valence-band top lies 0.25 eV below r²SCAN+rVV10's, and its conduction-band bottom 0.08 eV above r²SCAN+rVV10's, whose gap is 0.86 eV with the supercell's settings. Unless it is said below, a deep level stays put while those edges move, so its depth changes by that edge's shift.", "With r²SCAN+rVV10, VASP also relaxed the states that are stable or nearly so in a larger supercell, of 114 atoms whose images lie 15.4 Å apart, and corrected them likewise. That changed their energies by −0.40 eV at +2, −0.37 eV at +1, −0.23 eV at 0 and −0.46 eV at −2. In that cell they and the perfect crystal were last relaxed with four k-points in place of one, which by itself changed their energies by up to 0.04 eV, except that a state with a trapped or a widely spread carrier kept one, and takes that change from a state without it. One more state was run in that cell, but at a charge of −1, a carrier that was held in the first cell didn't stay localised there by our test, which can be too strict, so its energy is less sure. The results include those changes, while the structures and the relaxation that follows a capture are the first cell's. Any other charge takes the change of the nearest one that was repeated. Counting from the valence-band top, the first cell alone gave (+2/+1) at 0.28 eV; (+1/0) at 0.38 eV. Not all of that is settled. A still larger cell might move (+1/0), (0/−1) and the formation energy by up to as much again, either way. For the charge −2 the larger cell seems to have fallen into a lower form. Relaxed again in r²SCAN+rVV10 from HSE06's structure, the first cell reaches a like one, 0.07 eV below its earlier state. So at that charge r²SCAN+rVV10's structure, orbitals and any capture are that form's, as are any single points on it, while its energy is still the larger cell's.", "At a charge of +2, it has 3 Mo at 2.47 Å and 6 Te at 2.76 Å. At a charge of +1, with one unpaired electron and 57% of the atoms' spin on two Mo and one W, it has 3 Mo at 2.59 to 2.85 Å and 6 Te at 2.68 to 2.89 Å, and one Mo atom has moved 1.6 Å away from it. At a charge of 0, it has 3 Mo at 2.59 to 2.80 Å and 6 Te at 2.69 to 2.89 Å, and one Mo atom has moved 1.6 Å away from it. At a charge of −1, with one unpaired electron and 46% of the atoms' spin on two Mo, it has 3 Mo at 2.59 to 2.76 Å and 6 Te at 2.69 to 2.90 Å, and one Mo atom has moved 1.6 Å away from it.", "At a charge of +1 the defect can capture an electron from the conduction-band bottom, which frees 0.67 eV. The atoms then move, by 1.5 amu^½ Å in mass-weighted distance, and give 0.04 eV to phonons, so the emission peaks at 0.63 eV. They relax too little within the cell for the phonons' energy to be told from noise, but by a classical estimate the band is 0.11 eV wide at half its height at 300 K. As it came, that energy is 21 meV, for a Huang–Rhys factor of 2.1, which is only for information. The two states' parabolas cross 2.3 eV up, which is the classical barrier to capture without light. Any error in HSE06's gap passes into these energies. This isn't the light of a transition within W's own d or f shells, which wasn't calculated. With so little relaxation the barrier can't be told from noise either. In our tests of an earlier version of this method in GaN, emission peaks were 0.15 to 0.9 eV too low, or 4 to 26% of its gap.", "Each layer's mean position in its plane was held, since in a supercell one defect can make whole layers slide, as it couldn't in a large crystal. Where W has a partly filled d or f shell, its levels are less sure, since r²SCAN misplaces such a shell.", "These further numbers aren't settled. At a charge of +1 the search for a trapped electron found one that is bound by 0.62 eV, but only 14% of it lies on its leading atom. The distortion that traps the electron costs 0.08 eV, so that its light would peak at 0.50 eV.", "At a charge of −1 the larger supercell gave no usable energy for its lowest state, so that charge's energy and levels aren't settled. Whether a charge more negative than 0 is stable isn't known, since that turns on an energy that this method can't give.", "These numbers aren't settled, and are only for information. With the Fermi level at the valence-band top, the formation energy came out at 3.80 eV at a charge of −1 and 5.15 eV at −2. Counted from the valence-band top, the runs put the level (0/−1) at 1.08 eV.", "With the Fermi level at the valence-band top, the formation energy is 4.51 eV at a charge of +4 and 3.40 eV at +3. By these runs those charges are never stable, and in a larger cell the defect may not keep them.", "The charge +1 is stable by only 0.11 eV, which is within this method's error, so it may not be stable at all.", "The chemical potentials rest on energies at 0 K in r²SCAN+rVV10, by our DFT code, of the elements, the host and any competing phases, each relaxed within its symmetry and searched for lower magnetic states in small cells. Those phases were picked from lists of known and predicted crystals by earlier calculations and learned potentials' estimates, so one may have been missed. Unmeasured cells that seem to be only the host with a little of the guest weren't counted."], "on HSE06": ["Our DFT code then relaxed the perfect cell and eleven of the defect's structures in HSE06, on the same lattice but without dispersion forces. The perfect cell's atoms moved by up to 0.02 Å, which gained 0.13 eV, and the defect's structures were given the same moves beforehand. The valence-band top and the gap of 1.21 eV are HSE06's by our DFT code for the crystal's own cell, whose atoms were relaxed likewise, but on a k-mesh and with its symmetry kept. That widened the gap by 0.02 eV.", "The study in r²SCAN has these doubts. At a charge of −1 the larger supercell gave no usable energy for its lowest state, so that charge's energy and levels aren't settled. Whether a charge more negative than 0 is stable isn't known, since that turns on an energy that this method can't give. The hybrid started only from its structures, so a level beside a charge of −1 isn't settled here either.", "A charge of −2 isn't counted, since its last carriers may belong to the host, and stay near the defect only in so small a cell. But it may be a real state of the defect.", "At each structure's end our DFT code searched for a lower electronic state, with the net spin free. The atoms were held in that search, so it can miss a state that is lower only once they have moved. At a charge of +4 it found a state 0.98 eV lower, with a net moment of 4.0 μB, which isn't counted, since a carrier is in a band or a wide orbital there, which gains too much by exchange with itself in so small a cell. At a charge of −1 the state that counts is that search's, with one unpaired electron, and lies 0.26 eV below the state with one unpaired electron from which the search began, which is part of its gain on relaxing. At a charge of −2 the state that counts is that search's, with two unpaired electrons, and lies 0.43 eV below the state with no net spin from which the search began, which is part of its gain on relaxing.", "With r²SCAN+rVV10, VASP also relaxed the states that are stable or nearly so in a larger supercell, of 114 atoms whose images lie 15.4 Å apart, and corrected them likewise. That changed their energies by −0.40 eV at +2, −0.37 eV at +1, −0.23 eV at 0 and −0.46 eV at −2. In that cell they and the perfect crystal were last relaxed with four k-points in place of one, which by itself changed their energies by up to 0.04 eV, except that a state with a trapped or a widely spread carrier kept one, and takes that change from a state without it. One more state was run in that cell, but at a charge of −1, a carrier that was held in the first cell didn't stay localised there by our test, which can be too strict, so its energy is less sure. HSE06 wasn't run in that cell, and its energies at those charges are given the same changes. A still larger cell might move a level by up to as much again, either way. Any other charge takes the change of the nearest one that was repeated. An exception is a charge of −2, where HSE06's energy is changed by −0.39 eV instead. There the larger cell seems to have fallen into a lower form that HSE06's cell already has, and whose gain would otherwise count twice. Relaxed in r²SCAN+rVV10 from HSE06's structure, and corrected likewise, the first cell too ends below its earlier energy, by at least the part that is left out.", "As the Fermi level rises through the gap, the defect's charge seems to go from +2 to +1, then 0, then −1, then −2. (+2/+1) lies 0.04 eV above the valence-band top and 1.16 eV below the conduction-band bottom. (+1/0) lies 0.37 eV above the valence-band top and 0.84 eV below the conduction-band bottom. (0/−1) isn't settled, and came out 0.76 eV above the valence-band top and 0.45 eV below the conduction-band bottom. (−1/−2) isn't settled, and came out 1.18 eV above the valence-band top and 0.02 eV below the conduction-band bottom.", "Counting from the valence-band top, the study from r²SCAN+rVV10's energies, in HSE06's gap of 1.19 eV on r²SCAN's structure, has (+2/+1) at 0.31 eV; (+1/0) at 0.52 eV; (0/−1) at 1.08 eV. Not all of that study's levels are settled.", "At a charge of +2, it has 3 Mo at 2.47 Å and 6 Te at 2.74 Å. At a charge of +1, with one unpaired electron and 69% of the atoms' spin on four Mo and one W, it has 3 Mo at 2.59 to 2.86 Å and 6 Te at 2.67 to 2.86 Å, and one Mo atom has moved 1.6 Å away from it. At a charge of 0, it has 3 Mo at 2.58 to 2.82 Å and 6 Te at 2.69 to 2.86 Å, and one Mo atom has moved 1.6 Å away from it. At a charge of −1, with one unpaired electron and 60% of the atoms' spin on two Mo, it has 3 Mo at 2.58 to 2.85 Å and 6 Te at 2.68 to 2.86 Å, and one Mo atom has moved 1.6 Å away from it. At a charge of −2, with two unpaired electrons and 64% of the atoms' spin on four Mo, it has 3 Mo at 2.58 to 2.85 Å and 6 Te at 2.68 to 2.87 Å, and one Mo atom has moved 1.6 Å away from it.", "The defect's own relaxation in HSE06 gained 0.02 eV at +4, 0.01 eV at +3, 0.01 eV at +2, 0.01 eV at +1, 0.02 eV at 0, 0.28 eV at −1 and 0.54 eV at −2.", "The following capture's numbers are only for information, and aren't settled, since its level isn't. At a charge of −1 the defect can capture a hole from the valence-band top, which frees 0.76 eV. The atoms then move, by 3.2 amu^½ Å in mass-weighted distance, and give 0.18 eV to phonons, so the emission peaks at 0.58 eV. By the forces that set off that motion, the phonons' mean energy is 18 meV, and so the Huang–Rhys factor is 10.0. That makes the band 0.13 eV wide at half its height in the cold, and 0.23 eV at 300 K. The two states' parabolas cross 0.47 eV up, which is the classical barrier to capture without light. Any error in HSE06's gap passes into these energies.", "Each layer's mean position in its plane was held, since in a supercell one defect can make whole layers slide, as it couldn't in a large crystal. Where W has a partly filled d or f shell, its levels are less sure, since its starting structures and spins come from semilocal functionals, and a hybrid too can misplace such a shell. That near the valence-band top, and at so high a charge, (+2/+1) may not lie in the gap at all, given the error of the correction for the cell's size. That near the conduction-band bottom, and at so high a charge, (−1/−2) may not lie in the gap at all, given the error of the correction for the cell's size."], "on DD-RSH-CAM": ["Our DFT code then relaxed the perfect cell and eleven of the defect's structures in DD-RSH-CAM, on the same lattice but without dispersion forces. The perfect cell's atoms moved by up to 0.02 Å, which gained 0.09 eV, and the defect's structures were given the same moves beforehand. The valence-band top and the gap of 1.14 eV are DD-RSH-CAM's by our DFT code for the crystal's own cell, whose atoms were relaxed likewise, but on a k-mesh and with its symmetry kept. That widened the gap by 0.01 eV. DD-RSH-CAM's share of exact exchange falls from 100% at short range to 6% at long range, which is the inverse of the crystal's electronic permittivity, and is half way between at 0.4 Å. Where a band edge is made of d levels whose shell isn't full, DD-RSH-CAM's gap can be far too wide: by 1 to 3 eV in the monoxides from MnO to NiO (Liu et al., 2020, J. Phys.: Condens. Matter 32, 015502). In our tests it is 0.7 eV too wide in TiO₂, whose shell is empty, and in LiCoO₂, whose cobalt has no moment, it is 6.5 eV where HSE06 gives 4.2.", "The study in r²SCAN has these doubts. At a charge of −1 the larger supercell gave no usable energy for its lowest state, so that charge's energy and levels aren't settled. Whether a charge more negative than 0 is stable isn't known, since that turns on an energy that this method can't give. The hybrid started only from its structures, so a level beside a charge of −1 isn't settled here either.", "A charge of −2 isn't counted, since its last carriers may belong to the host, and stay near the defect only in so small a cell. But it may be a real state of the defect.", "At each structure's end our DFT code searched for a lower electronic state, with the net spin free. The atoms were held in that search, so it can miss a state that is lower only once they have moved. At a charge of +4 it found a state 0.98 eV lower, with a net moment of 4.0 μB, which isn't counted, since a carrier is in a band or a wide orbital there, which gains too much by exchange with itself in so small a cell. At a charge of −1 the state that counts is that search's, with one unpaired electron, and lies 0.26 eV below the state with one unpaired electron from which the search began, which is part of its gain on relaxing.", "With r²SCAN+rVV10, VASP also relaxed the states that are stable or nearly so in a larger supercell, of 114 atoms whose images lie 15.4 Å apart, and corrected them likewise. That changed their energies by −0.40 eV at +2, −0.37 eV at +1, −0.23 eV at 0 and −0.46 eV at −2. In that cell they and the perfect crystal were last relaxed with four k-points in place of one, which by itself changed their energies by up to 0.04 eV, except that a state with a trapped or a widely spread carrier kept one, and takes that change from a state without it. One more state was run in that cell, but at a charge of −1, a carrier that was held in the first cell didn't stay localised there by our test, which can be too strict, so its energy is less sure. DD-RSH-CAM wasn't run in that cell, and its energies at those charges are given the same changes. A still larger cell might move a level by up to as much again, either way. Any other charge takes the change of the nearest one that was repeated. An exception is a charge of −2, where DD-RSH-CAM's energy is changed by −0.40 eV instead. There the larger cell seems to have fallen into a lower form that DD-RSH-CAM's cell already has, and whose gain would otherwise count twice. Relaxed in r²SCAN+rVV10 from DD-RSH-CAM's structure, and corrected likewise, the first cell too ends below its earlier energy, by at least the part that is left out.", "As the Fermi level rises through the gap, the defect's charge seems to go from +2 to +1, then 0, then −1, then −2. (+2/+1) isn't settled, and came out 0.02 eV above the valence-band top and 1.12 eV below the conduction-band bottom. (+1/0) isn't settled, and came out 0.39 eV above the valence-band top and 0.75 eV below the conduction-band bottom. (0/−1) isn't settled, and came out 0.71 eV above the valence-band top and 0.43 eV below the conduction-band bottom. (−1/−2) isn't settled, and came out 1.10 eV above the valence-band top and 0.04 eV below the conduction-band bottom.", "Counting from the valence-band top, the study from r²SCAN+rVV10's energies, in HSE06's gap of 1.2 eV, has (+2/+1) at 0.31 eV; (+1/0) at 0.52 eV; (0/−1) at 1.08 eV. That puts (+2/+1) 0.88 eV, (+1/0) 0.67 eV and (0/−1) 0.11 eV below HSE06's conduction-band bottom. Not all of that study's levels are settled.", "At a charge of +2, it has 3 Mo at 2.47 Å and 6 Te at 2.75 Å. At a charge of +1, with one unpaired electron and 81% of the atoms' spin on five Mo and one W, it has 3 Mo at 2.59 to 2.86 Å and 6 Te at 2.68 to 2.87 Å, and one Mo atom has moved 1.6 Å away from it. At a charge of 0, it has 3 Mo at 2.58 to 2.82 Å and 6 Te at 2.69 to 2.86 Å, and one Mo atom has moved 1.6 Å away from it. At a charge of −1, with one unpaired electron and 74% of the atoms' spin on three Mo, it has 3 Mo at 2.58 to 2.85 Å and 6 Te at 2.68 to 2.86 Å, and one Mo atom has moved 1.6 Å away from it. At a charge of −2, with two unpaired electrons and 72% of the atoms' spin on six Mo, it has 3 Mo at 2.58 to 2.85 Å and 6 Te at 2.68 to 2.87 Å, and one Mo atom has moved 1.6 Å away from it.", "The defect's own relaxation in DD-RSH-CAM gained 0.01 eV at +4, 0.00 eV at +3, 0.01 eV at +2, 0.01 eV at +1, 0.02 eV at 0, 0.28 eV at −1 and 0.26 eV at −2.", "The following capture's numbers are only for information, and aren't settled, since its level isn't. At a charge of −1 the defect can capture a hole from the valence-band top, which frees 0.71 eV. The atoms then move, by 3.2 amu^½ Å in mass-weighted distance, and give 0.18 eV to phonons, so the emission peaks at 0.52 eV. By the forces that set off that motion, the phonons' mean energy is 18 meV, and so the Huang–Rhys factor is 10. That makes the band 0.13 eV wide at half its height in the cold, and 0.23 eV at 300 K. The two states' parabolas cross 0.38 eV up, which is the classical barrier to capture without light. Any error in DD-RSH-CAM's gap passes into these energies.", "Each layer's mean position in its plane was held, since in a supercell one defect can make whole layers slide, as it couldn't in a large crystal. Where W has a partly filled d or f shell, its levels are less sure, since its starting structures and spins come from semilocal functionals, and a hybrid too can misplace such a shell. That near the valence-band top, and at so high a charge, (+2/+1) may not lie in the gap at all, given the error of the correction for the cell's size. That near the conduction-band bottom, and at so high a charge, (−1/−2) may not lie in the gap at all, given the error of the correction for the cell's size."]}, "run_times": ["HSE06 single point, with a search for lower states, in our DFT code (54 atoms): 724 s on 8 vCPUs (Intel Xeon).", "HSE06 relaxation, with a search for lower states, in our DFT code, 13 runs (54 to 55 atoms): 332 to 8,666 s each on 8 vCPUs (AMD EPYC, Intel Xeon).", "HSE06 band edges of the host in our DFT code, 2 runs (6 atoms): 9 to 10 s each on 16 vCPUs (Intel Xeon).", "HSE06 relaxation of the host's own cell in our DFT code (6 atoms): 12 s on 8 vCPUs (AMD EPYC).", "DD-RSH-CAM single point, with a search for lower states, in our DFT code (54 atoms): 1,461 s on 8 vCPUs (Intel Xeon).", "DD-RSH-CAM relaxation, with a search for lower states, in our DFT code, 13 runs (54 to 55 atoms): 308 to 15,881 s each on 8 vCPUs (AMD EPYC, Intel Xeon).", "DD-RSH-CAM band edges of the host in our DFT code, 2 runs (6 atoms): 14 to 15 s each on 16 vCPUs (Intel Xeon).", "DD-RSH-CAM relaxation of the host's own cell in our DFT code (6 atoms): 12 s on 8 vCPUs (AMD EPYC).", "HSE06 single point, with a search for lower states, in our DFT code (55 atoms): 12 s on one H100.", "DD-RSH-CAM single point, with a search for lower states, in our DFT code (55 atoms): 14 s on one H100.", "HSE06 single point of a reference in our DFT code (1 atoms): 14 s on 8 vCPUs (AMD EPYC).", "r²SCAN+rVV10 single point, with a search for lower states, in our DFT code, 5 runs (54 to 55 atoms): 163 to 664 s each on 8 vCPUs (AMD EPYC, Intel Xeon).", "r²SCAN+rVV10 single point of a reference in our DFT code (1 atoms): 3 s on 8 vCPUs (AMD EPYC).", "G₀W₀ of the host in our DFT code (6 atoms): 19 s on 16 vCPUs (AMD EPYC).", "G₀W₀ of a doped supercell in our DFT code, 2 runs (55 atoms): 139 to 342 s each on 16 vCPUs (Intel Xeon)."]}